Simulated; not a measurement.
{"formula": "Sc4MgCu3", "space_group": "Pmmm", "property": "plasma frequency and Fermi velocity", "method": {"name": "r²SCAN", "program": "The DFT code and BoltzTraP2 26.3.1", "known_error": "In our tests on 28 metals, its plasma frequencies missed the measured ones by 13% in the median and were mostly too high, most of all in the magnets Fe and FeSn, at 1.7 and 2.6 times the measured."}, "notes": ["BoltzTraP2 interpolated the bands from 1600 irreducible k-points. The sums over the Fermi surface are at 300 K, without spin–orbit coupling. The plasma frequency is Drude's, unscreened. All electrons are taken to have one mean free path λ, which isn't calculated. Correlations that make electrons heavier are left out."], "values": {"plasma_frequency_eV": 3.88, "rms_fermi_velocity_1e5_m_per_s": 3.71, "resistivity_times_mean_free_path_1e-16_ohm_m2": 13.2, "lowest_plasma_frequency_eV": 3.55, "highest_plasma_frequency_eV": 4.4, "resistivity_times_mean_free_path_along_best_axis_1e-16_ohm_m2": 10.8, "resistivity_times_mean_free_path_along_worst_axis_1e-16_ohm_m2": 15.5}, "structure": {"cell": {"a": 3.337, "b": 4.708, "c": 9.314}, "sites": [["Sc", "1a", 0, 0, 0], ["Sc", "1c", 0, 0, 0.5], ["Sc", "2r", 0, 0.5, 0.2683], ["Mg", "1f", 0.5, 0.5, 0], ["Cu", "1h", 0.5, 0.5, 0.5], ["Cu", "2s", 0.5, 0, 0.2413]], "relaxed_in": "r²SCAN", "starting_structure": "a calculated one from the Alexandria database"}, "ground_state": {"method": "r²SCAN", "program": "dft", "energy_above_hull_meV_per_atom": 55, "magnetic_order": "none"}, "notes_on_the_results": {"notes": ["The plasma frequency is 4.40 eV along a, 3.64 along c and 3.55 along b, with a root mean square of 3.88. On their own k-mesh, these sums have 0.77 states per eV and atom at the Fermi level.", "The resistivity times λ is 10.8 × 10⁻¹⁶ Ω m² along a, 14.3 along b and 15.5 along c, with a harmonic mean of 13.2."]}, "run_times": {"this_property": ["r²SCAN single point with band energies (8 atoms, 288 k-points, bands at 107 k-points): 17 s on 4 vCPUs (AMD EPYC).", "r²SCAN single point with band energies, 7 runs (8 atoms, 288 k-points): from 9 s (bands at 249 k-points) to 17 s (bands at 800 k-points) on 16 vCPUs (AMD EPYC), summing to 83 s.", "BoltzTraP2, band interpolation and Boltzmann transport, 4 runs (8 atoms, 8 bands): from 5 s (107 irreducible k-points) to 13 s (1,600 irreducible k-points) on 4 vCPUs (AMD EPYC), summing to 28 s.", "Together these used 25 vCPU-minutes."]}}